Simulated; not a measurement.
{"formula": "AgPb2PuO6", "space_group": "R3", "property": "magnetic ground state among collinear orders", "method": {"name": "r²SCAN", "program": "dft", "known_error": "On compounds of Ce, Yb and the actinides in our tests, it told rightly whether a magnet has a net moment or is an antiferromagnet in 29 of 41, and gave moments to 30 of 43 that have no magnetic order."}, "notes": ["The moments are spins alone, and a site's is that within a sphere whose radius is about 0.4 of its atom's shortest bond.", "A label such as O1 counts that element's sites, in the structure's order.", "The values with spin–orbit coupling rest on a further run, with no atom moved and the spins started along c. All the others leave it out. A small change in an actinide's spin doesn't show that the coupling matters little.", "A partly filled 5f shell has several states in r²SCAN, and a calculation can end in one that is up to 0.1 eV per atom above the lowest, with another gap and another ranking of the magnetic orders.", "The moments on plutonium are the spins alone, without the orbital moment, which opposes the spin and is usually as large or larger. The real moments on plutonium, and their order, may be quite different, or they may vanish.", "r²SCAN puts the filled 5f levels of plutonium too high and the empty ones too low, so the real gap may be much wider than r²SCAN's, as it was by 1.5 to 2 eV in our tests of three dioxides.", "The ground state's two gaps alone don't show whether spin–orbit coupling has inverted the bands.", "With spin–orbit coupling a gap in r²SCAN is usually too narrow, unless the bands are inverted, so it needn't be nearer the real one than the gap without."], "caution": "Some of these results are doubtful; see the notes after them.", "values": {"magnetic_order": "antiferromagnetic", "kind_of_order_is_decided_in_this_method": true, "net_moment_μB_per_formula_unit": 0.0, "site_moments_μB": {"Pu": [1.25, -1.25], "O1": [0.07, -0.07], "O2": [0.07, -0.07]}, "with_spin_orbit": {"sizes_of_spin_moments_μB": {"Pu": 1.13}}, "without_it_on_the_same_k_points": {"sizes_of_spin_moments_μB": {"Pu": 1.25}}, "list_of_orders": [{"order": "the ground state's order (spins opposed in all of the Pu–Pu pairs at 5.95 Å)", "energy_meV_per_magnetic_atom": -2.9}, {"order": "spins opposed in 1/3 of the Pu–Pu pairs at 5.95 Å", "energy_meV_per_magnetic_atom": -2.2}, {"order": "spins opposed in 2/3 of the Pu–Pu pairs at 5.95 Å", "energy_meV_per_magnetic_atom": -2.0}, {"order": "parallel spins", "energy_meV_per_magnetic_atom": 0}]}, "structure": {"cell": {"a": 6.083, "c": 14.395}, "sites": [["Ag", "3a", 0, 0, 0], ["Pb", "3a", 0, 0, 0.2295], ["Pb", "3a", 0, 0, 0.7428], ["Pu", "3a", 0, 0, 0.5128], ["O", "9b", 0.0433, 0.7622, 0.5987], ["O", "9b", 0.0886, 0.3577, 0.106]], "relaxed_in": "r²SCAN", "starting_structure": "a calculated one from the Alexandria database"}, "ground_state": {"method": "r²SCAN", "program": "dft", "energy_above_hull_meV_per_atom": 83}, "notes_on_the_results": {"notes": ["By their coarse meshes of k-points, the list's energies can be several meV off.", "Spins are opposed in all of the Pu–Pu pairs at 5.95 Å and in none at 6.08 Å. The spins form alternating (001) layers, 4.8 Å apart.", "This is the lowest state found from five collinear starts. The list's distances and energies, per Pu, are from rougher runs with fewer k-points, on the structure relaxed from parallel spins. With the full k-points, and relaxed only where that promised a gain, this state lies 2.9 meV per Pu below parallel spins. Relaxing this order promised next to no gain, so its structure is the one to which the parallel start relaxed. The list leaves out the state without moments, which lies at +685."]}}